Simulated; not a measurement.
{"formula": "Na3Ta2NbN6", "space_group": "C2/m", "property": "spin–orbit splittings at the band edges", "method": {"name": "r²SCAN with spin–orbit coupling", "program": "dft", "known_error": "In our tests on 11 semiconductors with no atom heavier than tellurium, r²SCAN's split-off energies were typically 5% under the measured ones (in Carrier and Wei, arXiv:cond-mat/0403409), while its gaps are usually too narrow, and its spin splittings have had only one test against measurement (Sakano et al., arXiv:1205.3005)."}, "notes": ["The bands, and so the gap, were made self-consistent with spin–orbit coupling, with no atom moved.", "The crystal has an inversion, which with time reversal keeps every level twofold, so no band's spins are split.", "Coordinates of k are in the reciprocal axes of the conventional cell.", "The remaining notes are on the crystal's structure and ground state.", "The gap in r²SCAN is typically 20 to 30% too narrow, by our tests."], "values": {"r²SCAN_gap_without_the_coupling_eV": 1.5, "r²SCAN_gap_with_the_coupling_eV": 1.45, "valence_top_at": "Γ", "conduction_bottom_at": "zone-boundary point k = (0, 1, 0)", "valence_spin_splitting_meV": 0, "valence_spin_splitting_coefficient_α_eV_Å": 0, "conduction_spin_splitting_meV": 0, "conduction_spin_splitting_coefficient_α_eV_Å": 0}, "structure": {"cell": {"a": 5.409, "b": 9.368, "c": 5.914, "beta": 107.75}, "sites": [["Na", "2a", 0, 0, 0], ["Na", "4g", 0, 0.3337, 0], ["Ta", "4h", 0, 0.1667, 0.5], ["Nb", "2d", 0, 0.5, 0.5], ["N", "4i", 0.2299, 0, 0.6932], ["N", "8j", 0.2317, 0.3328, 0.6932]], "relaxed_in": "r²SCAN", "starting_structure": "a calculated one from the Alexandria database"}, "ground_state": {"method": "r²SCAN", "program": "dft", "energy_above_hull_meV_per_atom": 5, "magnetic_order": "none"}, "notes_on_the_results": {"notes": ["Without the coupling, neither edge is a threefold level that lies clear of the other bands, so no split-off energy is given."]}, "run_times": {"this_property": ["r²SCAN+SOC single point with band energies (12 atoms, 63 k-points, with a search for the band edges over many further k-points): 20 s on 16 vCPUs (Intel Xeon)."]}}